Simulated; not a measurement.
{"material": "amorphous SiO₂/largely crystalline HfO₂ with an oxide layer of 50% Ge and 50% Sr, at 3.6×10¹⁴ cations/cm²", "family": "thinner and thicker dipole layers between amorphous silica and largely crystalline hafnia", "design": {"dopant": "Sr", "codopant": "Ge", "share": 50, "cations": 4}, "added_cations_1e14_per_cm2": {"Ge": 1.81, "Sr": 1.81}, "method": "Learned potentials made this structure. NEP89 quenched the two films, and PET-MAD relaxed them, and then, with every mass set to 25 u, melted the middle of the stack at 5000 K, held it at 3200 K for 4.5 ps, cooled it to 1400 K in 9 ps and then to 100 K, and relaxed it. r²SCAN at 500 eV (PAW, Γ point, dipole correction) then relaxed it for up to 12 steps, towards 0.12 eV/Å. Atoms tagged 0 stayed where the potentials put them, and those tagged 2 moved as one body. The undoped stacks' and crystalline oxides' values were calculated beforehand in the DFT code, with the same PAW files. A threshold shift is the vacuum step of a blank, which is the same stack with a layer of HfO₂, less this stack's. The blank's layer has as many cations as this one. What HSE06 adds to the blank is taken from a blank with eight. No cell was tested for whether bonds still join the silica to the hafnia.", "check_against_measurements": "At this dose the method failed its check. With La, Al and Y, mean shifts from the blank were 0.165 V off, where predicting no shift gives 0.166, though the three came out in the measured order. From the stack with no layer, which wasn't the check's zero, they were 0.05 V off. The measured values were interpolated or scaled from other doses, and the other elements and quantities are unchecked at this one. No measured shift was compared for Ge. Measured with Sr alone, in other stacks: the most negative of five caps of unknown dose (Kirsch et al., Applied Physics Letters, 2008), whose shifts were 0.25 to 0.6 V in size (Sivasubramani et al., VLSI Symposium 2007).", "limits": "There is no silicon channel, gate metal or fixed charge, and the layer was put at the interface by hand. The potentials have no explicit long-range electrostatics. PET-MAD's energies favour large dipoles more than r²SCAN's do, so it probably exaggerates differences between layers. The slab's free faces can set its gap. The melt's height is fixed by an assumed volume for each oxide, which the added thickness mostly repeats.", "note": "This is one small glass. Its step scatters from glass to glass by 0.6 to 1.2 V, depending on the layer, so only the mean of many is a prediction. A state's shares are as the DFT code divides it among the atoms, and another division would give other shares.", "zero_of_the_shifts": "The blank only adds HfO₂ to HfO₂, which should shift nothing, yet its vacuum step lies 0.21 ± 0.05 V from that of the stack with no layer, for an unknown cause. So the zero of these shifts is unsure by about that much, and those from the blank were mostly more negative than the measured ones.", "threshold_shift_of_all_cells_V": {"mean": -0.44, "standard_error": 0.072, "cells": 128, "mean_from_the_stack_with_no_layer": -0.226}, "r2SCAN": {"vacuum_step_hafnia_less_silica_eV": -0.864, "slab_gap_eV": 4.158, "highest_filled_state_shares": {"O": 0.94, "Si": 0.04, "Hf": 0.0, "Ge": 0.0, "Sr": 0.01}, "lowest_empty_state_shares": {"O": 0.48, "Si": 0.01, "Hf": 0.48, "Ge": 0.01, "Sr": 0.01}, "threshold_shift_V": -0.095, "largest_force_left_eV_per_angstrom": 0.096, "dopants": {"Ge": {"effective_coordination_number": 4.39, "oxygen_bond_angstrom": 1.788, "share_of_its_oxygens_on_Si": 0.0, "share_of_its_oxygens_on_Hf": 0.88}, "Sr": {"effective_coordination_number": 4.27, "oxygen_bond_angstrom": 2.58, "share_of_its_oxygens_on_Si": 0.64, "share_of_its_oxygens_on_Hf": 0.55}}, "Si_O_Si_bridges": 46, "oxygens_on_one_Si": 4, "O_O_bonds": 0}, "structure_from_the_learned_potentials": {"cell_angstrom": [10.5, 10.5, 28.0], "elements": "O O O Si O O Si Si O O O O O O Si O O Si Si O O O Si O O Si Si Si Si O O O Si Si O O O O O O O O O Si O Si O O O O O O Si Si Si O Si O Si O Si O O Si O Si Si O O O O O O O Hf O O O Hf O O O Hf O O O O Hf Hf Hf O Hf Hf Hf O Hf Hf O Hf O Hf Hf O O O Hf Hf O O O O O Hf O O O Hf O O O Hf Hf O Hf O Hf Hf O O O O O O O O O Hf O O O O O O O Ge O O O O O Sr Sr Ge O", "tags": "0010101110110011100001100000111101010111100011001100110001111111000011002121222112111212221121211121112122122111121222122221211111122211222212121111111111", "positions_angstrom": [[1.993, 1.491, 8.913], [4.124, 2.274, 7.516], [1.902, 9.552, 11.996], [9.264, 4.665, 5.991], [8.562, 8.872, 10.064], [5.684, 2.677, 5.484], [4.532, 9.784, 9.575], [3.9, 3.955, 11.182], [8.332, 0.894, 10.439], [8.797, 4.752, 7.546], [7.053, 8.53, 12.26], [0.991, 5.712, 9.673], [2.145, 7.383, 7.976], [10.11, 0.345, 8.668], [6.443, 5.43, 10.542], [0.139, 1.257, 11.92], [3.631, 3.562, 9.66], [0.971, 0.713, 7.905], [4.201, 2.12, 5.91], [4.209, 0.537, 5.548], [8.827, 8.846, 6.001], [4.531, 2.713, 11.986], [8.703, 10.316, 9.276], [0.707, 1.694, 6.622], [6.186, 9.282, 5.98], [2.077, 8.446, 6.743], [9.853, 7.606, 6.311], [4.667, 9.713, 6.369], [4.505, 1.089, 11.996], [2.919, 8.632, 14.2], [7.654, 5.08, 11.553], [6.567, 4.562, 9.176], [0.854, 7.152, 8.94], [8.928, 4.093, 11.359], [7.365, 2.613, 7.615], [4.979, 5.184, 11.252], [4.688, 10.034, 7.957], [3.489, 8.624, 10.121], [2.013, 6.865, 11.74], [0.841, 8.337, 10.018], [3.338, 0.802, 13.108], [10.065, 7.369, 7.937], [2.804, 2.816, 5.337], [7.881, 3.848, 8.533], [4.188, 0.618, 10.468], [9.074, 1.242, 11.887], [1.689, 9.894, 7.348], [1.978, 3.761, 7.614], [10.349, 4.852, 11.801], [6.638, 6.967, 10.16], [3.549, 8.567, 6.068], [7.71, 10.076, 8.004], [2.417, 9.976, 13.461], [1.281, 5.467, 11.259], [2.926, 2.761, 8.483], [8.186, 3.61, 5.318], [1.425, 3.113, 6.228], [6.01, 9.41, 10.044], [6.999, 9.915, 13.147], [8.358, 0.266, 13.007], [7.114, 8.422, 10.638], [8.665, 2.812, 12.301], [5.81, 0.364, 12.567], [2.125, 8.354, 11.003], [9.304, 6.249, 5.575], [7.235, 2.443, 5.993], [7.643, 9.903, 6.394], [7.726, 0.898, 5.702], [8.9, 3.612, 9.796], [2.391, 4.343, 11.729], [0.268, 4.088, 5.658], [0.856, 7.983, 5.759], [8.309, 4.838, 22.629], [7.223, 8.85, 17.902], [1.765, 3.085, 22.253], [0.951, 6.844, 16.394], [8.307, 1.339, 22.625], [0.293, 10.086, 20.868], [9.68, 8.336, 21.154], [0.334, 9.772, 17.35], [5.742, 6.583, 18.0], [0.291, 3.088, 20.866], [3.572, 6.734, 18.415], [7.99, 0.548, 16.799], [9.795, 4.983, 19.094], [3.016, 10.093, 20.67], [1.912, 5.252, 18.18], [1.766, 10.086, 22.255], [1.766, 6.585, 22.249], [7.016, 6.586, 22.257], [8.967, 6.55, 17.056], [2.225, 3.086, 18.57], [4.432, 8.338, 21.152], [9.014, 10.053, 18.216], [3.06, 8.338, 22.621], [2.472, 9.76, 18.543], [7.675, 6.899, 18.562], [4.937, 0.865, 16.016], [7.012, 3.085, 22.254], [9.306, 1.331, 19.065], [9.011, 3.25, 18.311], [9.769, 6.28, 15.152], [0.617, 1.337, 22.682], [4.301, 4.807, 18.996], [3.06, 4.835, 22.62], [9.679, 1.336, 21.154], [6.366, 10.115, 16.429], [5.868, 8.34, 22.682], [5.542, 3.085, 20.864], [3.57, 6.447, 16.433], [5.548, 2.962, 17.566], [2.843, 1.228, 18.708], [4.772, 2.82, 15.737], [3.018, 6.588, 20.666], [9.46, 8.123, 19.065], [5.544, 6.588, 20.867], [4.427, 1.335, 21.154], [0.619, 4.839, 22.679], [10.242, 8.018, 14.507], [8.267, 10.086, 20.671], [7.015, 10.086, 22.254], [9.678, 4.837, 21.154], [8.31, 8.336, 22.627], [0.312, 6.592, 18.312], [0.619, 8.334, 22.68], [2.252, 5.006, 15.955], [1.246, 8.915, 15.672], [4.179, 8.556, 19.05], [8.071, 5.445, 14.389], [2.891, 3.216, 16.696], [7.374, 4.763, 18.626], [8.266, 6.586, 20.671], [0.294, 6.586, 20.86], [5.868, 4.836, 22.679], [2.922, 9.288, 16.754], [3.6, 4.365, 14.598], [4.431, 4.836, 21.15], [5.866, 1.336, 22.68], [3.013, 3.082, 20.667], [3.058, 1.338, 22.63], [5.949, 4.899, 16.036], [8.264, 3.09, 20.67], [0.611, 4.796, 14.789], [5.546, 10.087, 20.861], [5.781, 4.688, 17.898], [1.736, 7.852, 18.834], [0.429, 2.953, 17.897], [8.578, 3.521, 16.403], [6.432, 2.846, 14.535], [6.66, 9.353, 14.637], [4.86, 6.592, 14.443], [1.135, 2.546, 13.558], [7.401, 4.086, 15.247], [1.298, 0.085, 14.472]]}, "structure_after_r2SCAN": {"cell_angstrom": [10.5, 10.5, 28.0], "elements": "O O O Si O O Si Si O O O O O O Si O O Si Si O O O Si O O Si Si Si Si O O O Si Si O O O O O O O O O Si O Si O O O O O O Si Si Si O Si O Si O Si O O Si O Si Si O O O O O O O Hf O O O Hf O O O Hf O O O O Hf Hf Hf O Hf Hf Hf O Hf Hf O Hf O Hf Hf O O O Hf Hf O O O O O Hf O O O Hf O O O Hf Hf O Hf O Hf Hf O O O O O O O O O Hf O O O O O O O Ge O O O O O Sr Sr Ge O", "tags": "0010101110110011100001100000111101010111100011001100110001111111000011002121222112111212221121211121112122122111121222122221211111122211222212121111111111", "positions_angstrom": [[1.993, 1.491, 8.913], [4.124, 2.274, 7.516], [1.805, 9.586, 12.049], [9.264, 4.665, 5.991], [8.568, 8.912, 10.092], [5.684, 2.677, 5.484], [4.541, 9.839, 9.581], [3.921, 4.024, 11.163], [8.363, 0.936, 10.433], [8.797, 4.752, 7.546], [7.03, 8.621, 12.289], [0.991, 5.725, 9.689], [2.145, 7.383, 7.976], [10.11, 0.345, 8.668], [6.462, 5.474, 10.527], [0.195, 1.393, 11.905], [3.602, 3.584, 9.662], [0.971, 0.713, 7.905], [4.201, 2.12, 5.91], [4.209, 0.537, 5.548], [8.827, 8.846, 6.001], [4.62, 2.816, 11.96], [8.701, 10.339, 9.28], [0.707, 1.694, 6.622], [6.186, 9.282, 5.98], [2.077, 8.446, 6.743], [9.853, 7.606, 6.311], [4.667, 9.713, 6.369], [4.585, 1.193, 11.943], [2.978, 8.869, 14.263], [7.666, 5.111, 11.547], [6.587, 4.604, 9.16], [0.854, 7.152, 8.94], [8.933, 4.12, 11.353], [7.365, 2.613, 7.615], [4.977, 5.261, 11.174], [4.688, 10.034, 7.957], [3.467, 8.731, 10.173], [1.975, 6.926, 11.751], [0.843, 8.364, 9.993], [3.391, 0.874, 12.981], [10.065, 7.369, 7.937], [2.804, 2.816, 5.337], [7.881, 3.848, 8.533], [4.267, 0.721, 10.415], [9.132, 1.303, 11.865], [1.689, 9.894, 7.348], [1.978, 3.761, 7.614], [10.367, 4.858, 11.808], [6.668, 7.015, 10.184], [3.549, 8.567, 6.068], [7.71, 10.076, 8.004], [2.424, 10.138, 13.435], [1.291, 5.509, 11.277], [2.926, 2.761, 8.483], [8.186, 3.61, 5.318], [1.425, 3.113, 6.228], [6.011, 9.442, 10.05], [7.055, 10.031, 13.142], [8.453, 0.304, 12.985], [7.116, 8.474, 10.665], [8.671, 2.849, 12.302], [5.908, 0.513, 12.537], [2.086, 8.424, 11.025], [9.304, 6.249, 5.575], [7.235, 2.443, 5.993], [7.643, 9.903, 6.394], [7.726, 0.898, 5.702], [8.902, 3.623, 9.795], [2.424, 4.408, 11.747], [0.268, 4.088, 5.658], [0.856, 7.983, 5.759], [8.425, 5.3, 22.76], [7.386, 9.273, 17.957], [1.881, 3.547, 22.384], [1.155, 7.251, 16.49], [8.423, 1.8, 22.756], [0.41, 10.548, 20.999], [9.796, 8.797, 21.286], [0.472, 10.201, 17.433], [5.908, 7.009, 18.192], [0.408, 3.549, 20.997], [3.748, 7.164, 18.534], [8.227, 0.878, 16.741], [9.955, 5.463, 19.222], [3.132, 10.555, 20.801], [2.093, 5.7, 18.292], [1.882, 10.548, 22.387], [1.882, 7.046, 22.38], [7.132, 7.047, 22.388], [9.162, 6.976, 17.161], [2.483, 3.554, 18.692], [4.548, 8.8, 21.283], [9.168, 10.489, 18.287], [3.176, 8.8, 22.753], [2.717, 10.219, 18.64], [7.871, 7.318, 18.675], [5.203, 1.277, 16.042], [7.128, 3.547, 22.385], [9.394, 1.77, 19.153], [9.221, 3.703, 18.442], [9.971, 6.682, 15.267], [0.733, 1.799, 22.813], [4.452, 5.204, 19.107], [3.176, 5.297, 22.751], [9.796, 1.798, 21.285], [6.584, 10.467, 16.436], [5.985, 8.802, 22.813], [5.658, 3.547, 20.995], [3.763, 6.893, 16.568], [5.752, 3.397, 17.662], [3.139, 1.694, 18.856], [4.99, 3.235, 15.846], [3.134, 7.049, 20.797], [9.605, 8.575, 19.178], [5.66, 7.05, 20.998], [4.543, 1.797, 21.285], [0.735, 5.301, 22.81], [10.356, 8.441, 14.655], [8.384, 10.548, 20.802], [7.131, 10.548, 22.385], [9.794, 5.298, 21.286], [8.426, 8.798, 22.758], [0.504, 7.038, 18.423], [0.735, 8.795, 22.811], [2.475, 5.422, 16.007], [1.392, 9.302, 15.804], [4.344, 9.018, 19.157], [8.295, 5.852, 14.468], [3.107, 3.649, 16.792], [7.566, 5.193, 18.742], [8.382, 7.048, 20.802], [0.41, 7.047, 20.991], [5.984, 5.298, 22.81], [3.088, 9.796, 16.816], [3.863, 4.83, 14.706], [4.547, 5.298, 21.281], [5.982, 1.797, 22.811], [3.129, 3.544, 20.798], [3.174, 1.8, 22.761], [6.199, 5.39, 16.187], [8.38, 3.552, 20.801], [0.832, 5.201, 14.851], [5.662, 10.549, 20.992], [5.966, 5.125, 18.026], [1.912, 8.329, 18.907], [0.655, 3.39, 18.103], [8.809, 3.964, 16.523], [6.646, 3.321, 14.655], [6.709, 9.555, 14.662], [5.079, 7.09, 14.599], [1.028, 2.753, 13.614], [7.609, 4.549, 15.391], [1.396, 0.372, 14.464]]}, "run_times": ["melt and quench of 2 cells with the learned potential PET-MAD, 64 runs (154 atoms): 1,842 to 5,367 s each on 4 vCPUs (AMD EPYC, Intel Xeon).", "r²SCAN relaxation, 128 runs (154 atoms): 109 to 813 s each on 16 vCPUs (AMD EPYC, Intel Xeon).", "HSE06 single point, 4 runs (154 atoms): 447 to 645 s each on 16 vCPUs (AMD EPYC)."]}